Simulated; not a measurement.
{"series": "Hyperfine couplings: single H atoms in oxygen vacancies in amorphous Ga–Zn oxide (Ga:Zn = 1:1)", "what_changes": "the site", "about": "These values are gathered from the members' own records, and the series may have further members that aren't given here. A pair of members is compared in the methods that have both. The methods disagree on it if two put it in opposite orders, each by more than any stated margin, and it's otherwise too close to tell if one is within that margin. Signs are counted likewise. A percentage is null where the mean size is within the margin. Agreement between methods doesn't show that they're right.", "quantities": [{"quantity": "the standard deviation of the whole ESR pattern at charge 0 (with one electron trapped on metals), in mT", "methods_and_checks": ["Plane-wave PAW DFT in VASP 6.6.1, with the potentials In_d, Ga_d_GW, Zn, O and H, at 450 eV, in a periodic amorphous cell of about 72 metal atoms, made self-consistent at the one k-point (¼, ¼, ¼). Each run begins with a rough one in PBEsol, which in a charged cell gives a BRMIX warning, as it starts from neutral atoms. Every run is a single point at a structure that r²SCAN relaxed in our DFT code, in a cell that a learned potential had quenched. A defect's structure is a minimum from a search about one site. It needn't be the lowest there, nor its charge the stable one. The cell has one defect for about 100 O, and a uniform background cancels any charge. Its O are matched to the perfect film's by the least movement, which also names any vacant site, and a distance from the defect is from the nearest of that site and its H. r²SCAN and LAK are meta-GGAs, and HSE06 is a screened hybrid. A hyperfine coupling, as ESR or ENDOR sees it, is between the cell's one unpaired electron and a nucleus, with the atoms at rest, scalar relativity and no spin–orbit coupling. It has an isotropic (Fermi contact) part and a dipolar one, and its principal values include both. The core's polarisation is included for O, and left out for the metals. The nuclear g-factors are 5.586 for ¹H, −0.758 for ¹⁷O, 1.231 for ¹¹⁵In, 1.344 for ⁶⁹Ga and 0.350 for ⁶⁷Zn, from PySCF's table. An atom's spin is that within its own sphere, so the atoms' spins add up to less than one, and H's small sphere holds only about 37% of a neutral H atom's. The spread is the share of the atoms over which the spin lies, by the participation ratio of their spins' sizes. The pattern's standard deviation is that in field of all the ESR lines together, resolved splittings included, from the couplings of all the cell's In, Ga and H, taken as those isotopes, over all directions, at a g of 2 and in a much greater field. It isn't one line's width, and where one nucleus gives most of it, ESR may see separate lines. In, Ga and Zn count as bonded to O within 2.65, 2.35 and 2.5 Å, and to H within 2.45, 2.2 and 2.25, and H to O within 1.3. Such a form is almost never the stable one, and many sites have none. Of about 2,100, 99% lay over the mean of the two neighbouring charges in HSE06, and a neutral H atom by 1.7 to 3.2 eV. In eight small radicals in r²SCAN, each element's largest principal values were on average within 3% of those of PySCF with all electrons. In another, whose spin lies in a p orbital of O, r²SCAN's isotropic part there was 50% too large, and HSE06's 4%. At a Zn with spin in its d shell, the core's term that is left out can exceed the isotropic coupling. In six defects' cells in r²SCAN, four k-points moved the largest isotropic coupling by at most 3%, though in three the gap closed, so a larger cell, which wasn't tried, might not hold the electron so. LAK's and HSE06's values are at r²SCAN's structure, and would differ at their own. No second code has repeated a film. Against the largest principal values at ten nuclei, of interstitial Zn in ZnSe, H in CaF₂, muonium in MgO and the radicals ZnH, GaO and InO, HSE06's median miss was 5%, with eight within 30%, which passes our bars of 15% and three quarters. r²SCAN's was 5%, and LAK's 6%. But the only Ga and In among them, in GaO and InO, were 46 and 68% too small in HSE06, 30 and 44% in r²SCAN, and 10 and 12% in LAK. We found no measured coupling of a vacancy, or in a film."], "members": [{"member": "cell 1, site 110"}, {"member": "cell 1, site 138", "note": "Its form lies over another that a wider search found at its site.", "r²SCAN": 15.9, "LAK": 15.6, "HSE06": 17.9}, {"member": "cell 1, site 138, from a later search", "note": "Its form is shallow in r²SCAN, and may ionise in a larger cell.", "r²SCAN": 97.0, "LAK": 107.0, "HSE06": 106.7}, {"member": "cell 1, site 151"}, {"member": "cell 2, site 102", "note": "Its form lies over another that a wider search found at its site.", "r²SCAN": 69.2, "LAK": 71.2, "HSE06": 71.7}, {"member": "cell 2, site 102, from a later search", "note": "Its form is shallow in r²SCAN, and may ionise in a larger cell.", "r²SCAN": 78.5, "LAK": 79.7, "HSE06": 79.6}, {"member": "cell 2, site 115", "note": "Its form lies over another that a wider search found at its site.", "r²SCAN": 45.1, "LAK": 45.8, "HSE06": 46.3}, {"member": "cell 2, site 115, from a later search", "r²SCAN": 77.9, "LAK": 80.5, "HSE06": 79.9}, {"member": "cell 2, site 98", "note": "Its form lies over another that a wider search found at its site."}, {"member": "cell 3, site 128", "note": "Its form lies over another that a wider search found at its site.", "r²SCAN": 82.0, "LAK": 86.4, "HSE06": 84.2}, {"member": "cell 3, site 128, from a later search", "note": "Its form is shallow in r²SCAN, and may ionise in a larger cell. Its form lies over another that a wider search found at its site. Its form relaxes to another structure in HSE06.", "r²SCAN": 10.2, "LAK": 8.5, "HSE06": 8.5}, {"member": "cell 3, site 89", "note": "Its form lies over another that a wider search found at its site.", "r²SCAN": 2.5, "LAK": 2.5, "HSE06": 2.4}, {"member": "cell 3, site 89, from a later search", "note": "Its form is shallow in r²SCAN, and may ionise in a larger cell. Its form lies over another that a wider search found at its site.", "r²SCAN": 147.2, "LAK": 158.9, "HSE06": 156.1}, {"member": "cell 4, site 106", "r²SCAN": 66.5, "LAK": 69.4, "HSE06": 70.5}, {"member": "cell 4, site 148", "note": "Its form lies over another that a wider search found at its site."}, {"member": "cell 4, site 72"}, {"member": "cell 5, site 101", "note": "Its form lies over another that a wider search found at its site.", "r²SCAN": 16.0, "LAK": 14.0, "HSE06": 16.4}, {"member": "cell 5, site 148"}, {"member": "cell 5, site 79", "note": "Its form is shallow in r²SCAN, and may ionise in a larger cell.", "r²SCAN": 137.1, "LAK": 151.9, "HSE06": 152.8}, {"member": "cell 6, site 107", "note": "Its form is shallow in r²SCAN, and may ionise in a larger cell.", "r²SCAN": 145.2, "LAK": 153.8, "HSE06": 152.7}, {"member": "cell 6, site 135", "note": "Its form lies over another that a wider search found at its site.", "r²SCAN": 78.3, "LAK": 80.1, "HSE06": 80.9}, {"member": "cell 6, site 135, from a later search", "note": "Its form is shallow in r²SCAN, and may ionise in a larger cell.", "r²SCAN": 4.7, "LAK": 4.2, "HSE06": 3.9}, {"member": "cell 6, site 89", "r²SCAN": 91.7, "LAK": 95.4, "HSE06": 95.2}, {"member": "cell 7, site 116", "note": "Its form is shallow in r²SCAN, and may ionise in a larger cell.", "r²SCAN": 139.4, "LAK": 148.9, "HSE06": 146.9}, {"member": "cell 7, site 82", "note": "Its form is shallow in r²SCAN, and may ionise in a larger cell.", "r²SCAN": 7.2, "LAK": 5.9, "HSE06": 6.5}, {"member": "cell 7, site 87", "note": "Its form lies over another that a wider search found at its site.", "r²SCAN": 26.0, "LAK": 27.9, "HSE06": 28.2}, {"member": "cell 7, site 87, from a later search"}, {"member": "cell 8, site 138", "r²SCAN": 105.0, "LAK": 112.0, "HSE06": 107.4}, {"member": "cell 8, site 152", "note": "Its form lies over another that a wider search found at its site.", "r²SCAN": 79.9, "LAK": 84.1, "HSE06": 84.6}, {"member": "cell 8, site 152, from a later search", "note": "Its form is shallow in r²SCAN, and may ionise in a larger cell.", "r²SCAN": 44.4, "LAK": 44.2, "HSE06": 48.5}, {"member": "cell 8, site 98", "note": "Its form is shallow in r²SCAN, and may ionise in a larger cell.", "r²SCAN": 6.4, "LAK": 5.4, "HSE06": 5.1}]}, {"quantity": "⁶⁹Ga's isotropic coupling at the metal with the most spin at charge 0 (with one electron trapped on metals), in MHz", "methods_and_checks": ["Plane-wave PAW DFT in VASP 6.6.1, with the potentials In_d, Ga_d_GW, Zn, O and H, at 450 eV, in a periodic amorphous cell of about 72 metal atoms, made self-consistent at the one k-point (¼, ¼, ¼). Each run begins with a rough one in PBEsol, which in a charged cell gives a BRMIX warning, as it starts from neutral atoms. Every run is a single point at a structure that r²SCAN relaxed in our DFT code, in a cell that a learned potential had quenched. A defect's structure is a minimum from a search about one site. It needn't be the lowest there, nor its charge the stable one. The cell has one defect for about 100 O, and a uniform background cancels any charge. Its O are matched to the perfect film's by the least movement, which also names any vacant site, and a distance from the defect is from the nearest of that site and its H. r²SCAN and LAK are meta-GGAs, and HSE06 is a screened hybrid. A hyperfine coupling, as ESR or ENDOR sees it, is between the cell's one unpaired electron and a nucleus, with the atoms at rest, scalar relativity and no spin–orbit coupling. It has an isotropic (Fermi contact) part and a dipolar one, and its principal values include both. The core's polarisation is included for O, and left out for the metals. The nuclear g-factors are 5.586 for ¹H, −0.758 for ¹⁷O, 1.231 for ¹¹⁵In, 1.344 for ⁶⁹Ga and 0.350 for ⁶⁷Zn, from PySCF's table. An atom's spin is that within its own sphere, so the atoms' spins add up to less than one, and H's small sphere holds only about 37% of a neutral H atom's. The spread is the share of the atoms over which the spin lies, by the participation ratio of their spins' sizes. The pattern's standard deviation is that in field of all the ESR lines together, resolved splittings included, from the couplings of all the cell's In, Ga and H, taken as those isotopes, over all directions, at a g of 2 and in a much greater field. It isn't one line's width, and where one nucleus gives most of it, ESR may see separate lines. In, Ga and Zn count as bonded to O within 2.65, 2.35 and 2.5 Å, and to H within 2.45, 2.2 and 2.25, and H to O within 1.3. Such a form is almost never the stable one, and many sites have none. Of about 2,100, 99% lay over the mean of the two neighbouring charges in HSE06, and a neutral H atom by 1.7 to 3.2 eV. In eight small radicals in r²SCAN, each element's largest principal values were on average within 3% of those of PySCF with all electrons. In another, whose spin lies in a p orbital of O, r²SCAN's isotropic part there was 50% too large, and HSE06's 4%. At a Zn with spin in its d shell, the core's term that is left out can exceed the isotropic coupling. In six defects' cells in r²SCAN, four k-points moved the largest isotropic coupling by at most 3%, though in three the gap closed, so a larger cell, which wasn't tried, might not hold the electron so. LAK's and HSE06's values are at r²SCAN's structure, and would differ at their own. No second code has repeated a film. Against the largest principal values at ten nuclei, of interstitial Zn in ZnSe, H in CaF₂, muonium in MgO and the radicals ZnH, GaO and InO, HSE06's median miss was 5%, with eight within 30%, which passes our bars of 15% and three quarters. r²SCAN's was 5%, and LAK's 6%. But the only Ga and In among them, in GaO and InO, were 46 and 68% too small in HSE06, 30 and 44% in r²SCAN, and 10 and 12% in LAK. We found no measured coupling of a vacancy, or in a film."], "members": [{"member": "cell 1, site 138, from a later search, Ga 13 (3 O)", "note": "Its form is shallow in r²SCAN, and may ionise in a larger cell.", "r²SCAN": 2422.0, "LAK": 2674.0, "HSE06": 2666.0}, {"member": "cell 2, site 102, Ga 1 (3 O)", "note": "Its form lies over another that a wider search found at its site.", "r²SCAN": 1594.0, "LAK": 1660.0, "HSE06": 1654.0}, {"member": "cell 2, site 102, from a later search, Ga 19 (3 O)", "note": "Its form is shallow in r²SCAN, and may ionise in a larger cell.", "r²SCAN": 1661.0, "LAK": 1720.0, "HSE06": 1689.0}, {"member": "cell 2, site 115, Ga 34 (3 O)", "note": "Its form lies over another that a wider search found at its site.", "r²SCAN": 1009.0, "LAK": 1032.0, "HSE06": 1026.0}, {"member": "cell 2, site 115, from a later search, Ga 17 (3 O)", "r²SCAN": 1946.0, "LAK": 2011.0, "HSE06": 1998.0}, {"member": "cell 2, site 98, Ga 35 (3 O)", "note": "Its form lies over another that a wider search found at its site."}, {"member": "cell 3, site 128, Ga 15 (3 O)", "note": "Its form lies over another that a wider search found at its site.", "r²SCAN": 2051.0, "LAK": 2159.0, "HSE06": 2104.0}, {"member": "cell 3, site 89, from a later search, Ga 14 (3 O)", "note": "Its form is shallow in r²SCAN, and may ionise in a larger cell. Its form lies over another that a wider search found at its site.", "r²SCAN": 3676.0, "LAK": 3970.0, "HSE06": 3901.0}, {"member": "cell 4, site 106, Ga 24 (3 O)", "r²SCAN": 1659.0, "LAK": 1732.0, "HSE06": 1759.0}, {"note": "Its form lies over another that a wider search found at its site.", "r²SCAN": 2957.0, "LAK": 3082.0, "HSE06": 3051.0}, {"r²SCAN": 2168.0, "LAK": 2198.0, "HSE06": 2236.0}, {"member": "cell 4, site 72, Ga 19 (3 O)", "r²SCAN": 2621.0, "LAK": 2760.0, "HSE06": 2787.0}, {"r²SCAN": 4256.0, "LAK": 4533.0, "HSE06": 4383.0}, {"member": "cell 5, site 79, Ga 32 (3 O and 1 H)", "note": "Its form is shallow in r²SCAN, and may ionise in a larger cell.", "r²SCAN": 3160.0, "LAK": 3512.0, "HSE06": 3526.0}, {"member": "cell 6, site 107, Ga 4 (3 O)", "note": "Its form is shallow in r²SCAN, and may ionise in a larger cell.", "r²SCAN": 3629.0, "LAK": 3845.0, "HSE06": 3819.0}, {"member": "cell 6, site 135, Ga 22 (3 O)", "note": "Its form lies over another that a wider search found at its site.", "r²SCAN": 1954.0, "LAK": 2000.0, "HSE06": 2020.0}, {"member": "cell 6, site 89, Ga 13 (3 O)", "r²SCAN": 2289.0, "LAK": 2382.0, "HSE06": 2378.0}, {"member": "cell 7, site 116, Ga 9 (3 O)", "note": "Its form is shallow in r²SCAN, and may ionise in a larger cell.", "r²SCAN": 3445.0, "LAK": 3685.0, "HSE06": 3635.0}, {"member": "cell 7, site 87, Ga 22 (2 O and 1 H)", "note": "Its form lies over another that a wider search found at its site.", "r²SCAN": 636.0, "LAK": 687.0, "HSE06": 693.0}, {"member": "cell 7, site 87, from a later search, Ga 22 (3 O)", "r²SCAN": 3102.0, "LAK": 3331.0, "HSE06": 3234.0}, {"member": "cell 8, site 138, Ga 0 (3 O)", "r²SCAN": 2590.0, "LAK": 2768.0, "HSE06": 2653.0}, {"member": "cell 8, site 152, Ga 28 (2 O and 1 H)", "note": "Its form lies over another that a wider search found at its site.", "r²SCAN": 1987.0, "LAK": 2093.0, "HSE06": 2104.0}]}, {"quantity": "¹H's isotropic coupling at an H that isn't a hydroxyl's at charge 0 (with one electron trapped on metals), in MHz", "methods_and_checks": ["Plane-wave PAW DFT in VASP 6.6.1, with the potentials In_d, Ga_d_GW, Zn, O and H, at 450 eV, in a periodic amorphous cell of about 72 metal atoms, made self-consistent at the one k-point (¼, ¼, ¼). Each run begins with a rough one in PBEsol, which in a charged cell gives a BRMIX warning, as it starts from neutral atoms. Every run is a single point at a structure that r²SCAN relaxed in our DFT code, in a cell that a learned potential had quenched. A defect's structure is a minimum from a search about one site. It needn't be the lowest there, nor its charge the stable one. The cell has one defect for about 100 O, and a uniform background cancels any charge. Its O are matched to the perfect film's by the least movement, which also names any vacant site, and a distance from the defect is from the nearest of that site and its H. r²SCAN and LAK are meta-GGAs, and HSE06 is a screened hybrid. A hyperfine coupling, as ESR or ENDOR sees it, is between the cell's one unpaired electron and a nucleus, with the atoms at rest, scalar relativity and no spin–orbit coupling. It has an isotropic (Fermi contact) part and a dipolar one, and its principal values include both. The core's polarisation is included for O, and left out for the metals. The nuclear g-factors are 5.586 for ¹H, −0.758 for ¹⁷O, 1.231 for ¹¹⁵In, 1.344 for ⁶⁹Ga and 0.350 for ⁶⁷Zn, from PySCF's table. An atom's spin is that within its own sphere, so the atoms' spins add up to less than one, and H's small sphere holds only about 37% of a neutral H atom's. The spread is the share of the atoms over which the spin lies, by the participation ratio of their spins' sizes. The pattern's standard deviation is that in field of all the ESR lines together, resolved splittings included, from the couplings of all the cell's In, Ga and H, taken as those isotopes, over all directions, at a g of 2 and in a much greater field. It isn't one line's width, and where one nucleus gives most of it, ESR may see separate lines. In, Ga and Zn count as bonded to O within 2.65, 2.35 and 2.5 Å, and to H within 2.45, 2.2 and 2.25, and H to O within 1.3. Such a form is almost never the stable one, and many sites have none. Of about 2,100, 99% lay over the mean of the two neighbouring charges in HSE06, and a neutral H atom by 1.7 to 3.2 eV. In eight small radicals in r²SCAN, each element's largest principal values were on average within 3% of those of PySCF with all electrons. In another, whose spin lies in a p orbital of O, r²SCAN's isotropic part there was 50% too large, and HSE06's 4%. At a Zn with spin in its d shell, the core's term that is left out can exceed the isotropic coupling. In six defects' cells in r²SCAN, four k-points moved the largest isotropic coupling by at most 3%, though in three the gap closed, so a larger cell, which wasn't tried, might not hold the electron so. LAK's and HSE06's values are at r²SCAN's structure, and would differ at their own. No second code has repeated a film. Against the largest principal values at ten nuclei, of interstitial Zn in ZnSe, H in CaF₂, muonium in MgO and the radicals ZnH, GaO and InO, HSE06's median miss was 5%, with eight within 30%, which passes our bars of 15% and three quarters. r²SCAN's was 5%, and LAK's 6%. But the only Ga and In among them, in GaO and InO, were 46 and 68% too small in HSE06, 30 and 44% in r²SCAN, and 10 and 12% in LAK. We found no measured coupling of a vacancy, or in a film."], "members": [{"r²SCAN": 114.0, "HSE06": 104.0}, {"member": "cell 1, site 138, H 161 (GaZn)", "note": "Its form lies over another that a wider search found at its site.", "r²SCAN": 28.0, "HSE06": 25.0}, {"member": "cell 1, site 138, from a later search, H 161 (GaZn)", "note": "Its form is shallow in r²SCAN, and may ionise in a larger cell.", "r²SCAN": 11.0, "LAK": 10.0, "HSE06": 8.0}, {"r²SCAN": 267.0, "LAK": 250.0, "HSE06": 253.0}, {"member": "cell 2, site 102, H 161 (Ga2)", "note": "Its form lies over another that a wider search found at its site.", "r²SCAN": 7.0, "LAK": 6.0, "HSE06": 5.0}, {"member": "cell 2, site 102, from a later search, H 161 (Ga2)", "note": "Its form is shallow in r²SCAN, and may ionise in a larger cell.", "r²SCAN": 121.0, "LAK": 103.0, "HSE06": 114.0}, {"member": "cell 2, site 115, H 161 (GaZn)", "note": "Its form lies over another that a wider search found at its site.", "LAK": 10.0, "HSE06": 9.0}, {"member": "cell 2, site 115, from a later search, H 161 (Ga)", "r²SCAN": 57.0, "LAK": 57.0, "HSE06": 50.0}, {"member": "cell 2, site 98, H 161 (Zn2)", "note": "Its form lies over another that a wider search found at its site.", "r²SCAN": 11.0, "LAK": 9.0, "HSE06": 8.0}, {"member": "cell 3, site 128, H 161 (Zn2)", "note": "Its form lies over another that a wider search found at its site.", "r²SCAN": 9.0, "LAK": 7.0, "HSE06": 7.0}, {"member": "cell 3, site 128, from a later search, H 161 (Zn2)", "note": "Its form is shallow in r²SCAN, and may ionise in a larger cell. Its form lies over another that a wider search found at its site. Its form relaxes to another structure in HSE06.", "r²SCAN": 14.0, "LAK": 13.0, "HSE06": 11.0}, {"member": "cell 3, site 89, H 161 (Ga)", "note": "Its form lies over another that a wider search found at its site.", "r²SCAN": 11.0, "LAK": 10.0, "HSE06": 9.0}, {"member": "cell 3, site 89, from a later search, H 161 (Zn2)", "note": "Its form is shallow in r²SCAN, and may ionise in a larger cell. Its form lies over another that a wider search found at its site.", "r²SCAN": 170.0, "LAK": 165.0, "HSE06": 157.0}, {"member": "cell 4, site 106, H 161 (Zn2)", "r²SCAN": 11.0, "LAK": 10.0, "HSE06": 8.0}, {"note": "Its form lies over another that a wider search found at its site.", "r²SCAN": 83.0, "LAK": 82.0, "HSE06": 71.0}, {"r²SCAN": 75.0, "LAK": 67.0, "HSE06": 66.0}, {"member": "cell 4, site 72, H 161 (GaZn)", "r²SCAN": 7.0, "LAK": 7.0, "HSE06": 5.0}, {"note": "Its form lies over another that a wider search found at its site.", "r²SCAN": 75.0, "HSE06": 66.0}, {"r²SCAN": 4.0, "LAK": 5.0, "HSE06": 3.0}, {"r²SCAN": 136.0, "LAK": 137.0, "HSE06": 122.0}, {"member": "cell 5, site 79, H 161 (Ga2)", "note": "Its form is shallow in r²SCAN, and may ionise in a larger cell.", "LAK": -57.0, "HSE06": -41.0}, {"member": "cell 6, site 107, H 161 (GaZn)", "note": "Its form is shallow in r²SCAN, and may ionise in a larger cell.", "r²SCAN": 83.0, "LAK": 78.0, "HSE06": 74.0}, {"member": "cell 6, site 135, H 161 (Zn2)", "note": "Its form lies over another that a wider search found at its site.", "r²SCAN": 3.0, "LAK": 3.0, "HSE06": 3.0}, {"member": "cell 6, site 135, from a later search, H 161 (GaZn)", "note": "Its form is shallow in r²SCAN, and may ionise in a larger cell.", "r²SCAN": 97.0, "LAK": 92.0}, {"member": "cell 6, site 89, H 161 (GaZn)", "r²SCAN": 21.0, "LAK": 20.0, "HSE06": 17.0}, {"member": "cell 7, site 116, H 161 (GaZn)", "note": "Its form is shallow in r²SCAN, and may ionise in a larger cell.", "r²SCAN": 54.0, "LAK": 53.0, "HSE06": 44.0}, {"member": "cell 7, site 82, H 161 (GaZn)", "note": "Its form is shallow in r²SCAN, and may ionise in a larger cell.", "r²SCAN": 115.0, "HSE06": 102.0}, {"member": "cell 7, site 87, H 161 (Ga2)", "note": "Its form lies over another that a wider search found at its site.", "r²SCAN": 160.0, "LAK": 143.0, "HSE06": 150.0}, {"member": "cell 7, site 87, from a later search, H 161 (Zn2)", "r²SCAN": 168.0, "LAK": 163.0, "HSE06": 156.0}, {"member": "cell 8, site 138, H 161 (GaZn)", "r²SCAN": 69.0, "LAK": 66.0, "HSE06": 62.0}, {"member": "cell 8, site 152, H 161 (Ga2)", "note": "Its form lies over another that a wider search found at its site.", "r²SCAN": 121.0, "LAK": 108.0, "HSE06": 112.0}, {"member": "cell 8, site 152, from a later search, H 161 (Ga2)", "note": "Its form is shallow in r²SCAN, and may ionise in a larger cell.", "r²SCAN": 61.0, "LAK": 46.0, "HSE06": 54.0}, {"member": "cell 8, site 98, H 161 (Zn2)", "note": "Its form is shallow in r²SCAN, and may ionise in a larger cell.", "r²SCAN": 30.0, "LAK": 25.0, "HSE06": 23.0}]}, {"quantity": "⁶⁷Zn's isotropic coupling at the metal with the most spin at charge 0 (with one electron trapped on metals), in MHz", "methods_and_checks": ["Plane-wave PAW DFT in VASP 6.6.1, with the potentials In_d, Ga_d_GW, Zn, O and H, at 450 eV, in a periodic amorphous cell of about 72 metal atoms, made self-consistent at the one k-point (¼, ¼, ¼). Each run begins with a rough one in PBEsol, which in a charged cell gives a BRMIX warning, as it starts from neutral atoms. Every run is a single point at a structure that r²SCAN relaxed in our DFT code, in a cell that a learned potential had quenched. A defect's structure is a minimum from a search about one site. It needn't be the lowest there, nor its charge the stable one. The cell has one defect for about 100 O, and a uniform background cancels any charge. Its O are matched to the perfect film's by the least movement, which also names any vacant site, and a distance from the defect is from the nearest of that site and its H. r²SCAN and LAK are meta-GGAs, and HSE06 is a screened hybrid. A hyperfine coupling, as ESR or ENDOR sees it, is between the cell's one unpaired electron and a nucleus, with the atoms at rest, scalar relativity and no spin–orbit coupling. It has an isotropic (Fermi contact) part and a dipolar one, and its principal values include both. The core's polarisation is included for O, and left out for the metals. The nuclear g-factors are 5.586 for ¹H, −0.758 for ¹⁷O, 1.231 for ¹¹⁵In, 1.344 for ⁶⁹Ga and 0.350 for ⁶⁷Zn, from PySCF's table. An atom's spin is that within its own sphere, so the atoms' spins add up to less than one, and H's small sphere holds only about 37% of a neutral H atom's. The spread is the share of the atoms over which the spin lies, by the participation ratio of their spins' sizes. The pattern's standard deviation is that in field of all the ESR lines together, resolved splittings included, from the couplings of all the cell's In, Ga and H, taken as those isotopes, over all directions, at a g of 2 and in a much greater field. It isn't one line's width, and where one nucleus gives most of it, ESR may see separate lines. In, Ga and Zn count as bonded to O within 2.65, 2.35 and 2.5 Å, and to H within 2.45, 2.2 and 2.25, and H to O within 1.3. Such a form is almost never the stable one, and many sites have none. Of about 2,100, 99% lay over the mean of the two neighbouring charges in HSE06, and a neutral H atom by 1.7 to 3.2 eV. In eight small radicals in r²SCAN, each element's largest principal values were on average within 3% of those of PySCF with all electrons. In another, whose spin lies in a p orbital of O, r²SCAN's isotropic part there was 50% too large, and HSE06's 4%. At a Zn with spin in its d shell, the core's term that is left out can exceed the isotropic coupling. In six defects' cells in r²SCAN, four k-points moved the largest isotropic coupling by at most 3%, though in three the gap closed, so a larger cell, which wasn't tried, might not hold the electron so. LAK's and HSE06's values are at r²SCAN's structure, and would differ at their own. No second code has repeated a film. Against the largest principal values at ten nuclei, of interstitial Zn in ZnSe, H in CaF₂, muonium in MgO and the radicals ZnH, GaO and InO, HSE06's median miss was 5%, with eight within 30%, which passes our bars of 15% and three quarters. r²SCAN's was 5%, and LAK's 6%. But the only Ga and In among them, in GaO and InO, were 46 and 68% too small in HSE06, 30 and 44% in r²SCAN, and 10 and 12% in LAK. We found no measured coupling of a vacancy, or in a film."], "members": [{"member": "cell 1, site 138, Zn 65 (2 O)", "note": "Its form lies over another that a wider search found at its site.", "r²SCAN": 424.0, "LAK": 424.0, "HSE06": 436.0}, {"member": "cell 3, site 128, from a later search, Zn 66 (3 O)", "note": "Its form is shallow in r²SCAN, and may ionise in a larger cell. Its form lies over another that a wider search found at its site. Its form relaxes to another structure in HSE06.", "r²SCAN": 568.0, "LAK": 619.0, "HSE06": 613.0}, {"member": "cell 3, site 89, Zn 60 (3 O)", "note": "Its form lies over another that a wider search found at its site.", "r²SCAN": 340.0, "LAK": 337.0, "HSE06": 347.0}, {"note": "Its form lies over another that a wider search found at its site.", "r²SCAN": 685.0, "LAK": 688.0, "HSE06": 692.0}, {"r²SCAN": 721.0, "LAK": 736.0, "HSE06": 741.0}, {"member": "cell 6, site 135, from a later search, Zn 68 (3 O)", "note": "Its form is shallow in r²SCAN, and may ionise in a larger cell.", "r²SCAN": 378.0, "LAK": 372.0, "HSE06": 387.0}, {"member": "cell 7, site 82, Zn 47 (3 O)", "note": "Its form is shallow in r²SCAN, and may ionise in a larger cell.", "r²SCAN": 529.0, "LAK": 543.0, "HSE06": 529.0}, {"member": "cell 8, site 152, from a later search, Zn 66 (3 O)", "note": "Its form is shallow in r²SCAN, and may ionise in a larger cell.", "r²SCAN": 353.0, "LAK": 354.0, "HSE06": 357.0}, {"member": "cell 8, site 98, Zn 70 (3 O)", "note": "Its form is shallow in r²SCAN, and may ionise in a larger cell.", "r²SCAN": 382.0, "LAK": 388.0, "HSE06": 407.0}], "agreement": {"margin": 10.0, "all methods": {"on_each_member's_sign": {"agree": 9, "disagree": 0}, "on_each_pair's_order": {"agree": 34, "disagree": 0, "too_close_to_tell": 2}}, "LAK against r²SCAN": {"on_each_member's_sign": {"agree": 9, "disagree": 0}, "on_each_pair's_order": {"disagree": 0, "too_close_to_tell": 1}, "mean_difference": 9.0, "mean_absolute_difference_as_percent_of_the_mean_size": 2.3, "mean_absolute_difference_in_changes_between_members_as_percent_of_their_mean_size": 10.3}, "HSE06 against r²SCAN": {"on_each_member's_sign": {"agree": 9, "disagree": 0}, "on_each_pair's_order": {"agree": 34, "disagree": 0, "too_close_to_tell": 2}, "mean_difference": 14.3, "mean_absolute_difference_as_percent_of_the_mean_size": 2.9, "mean_absolute_difference_in_changes_between_members_as_percent_of_their_mean_size": 9.0}}}]}